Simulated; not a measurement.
{"formula": "Dy4B4O11F2", "space_group": "C2/c", "property": "band gap under pressure", "method": {"name": "r²SCAN, from cells of slightly less and more volume with the shape and atoms relaxed, at 0 K", "program": "our DFT code", "known_error": "In our tests of r²SCAN on nine mostly stiff crystals without moments, the gap's dE/d ln V was on average 1.0 eV from the measured one and its dE/dP 7 meV per GPa, though a soft crystal's error per GPa can be many times that; none of those tests used our PAW files with 4f in the core."}, "notes": ["With 4f held in the core, the band edges are those of the other electrons, and the real crystal may have a 4f level between them.", "The remaining notes are on the crystal's structure and ground state.", "Dy is calculated as trivalent, with its 4f electrons held in the core, so their moment and levels are left out. Its PAW file is pslibrary's, regenerated with an added f projector that was set by agreement with VASP.", "The gap in r²SCAN is usually too narrow, but the 4f levels that are left out, above all Pr's and Tb's, can really lie inside a wide gap, and make the real one narrower still."], "structure": {"cell": {"a": 13.363, "b": 4.577, "c": 13.592, "beta": 91.44}, "sites": [["Dy", "8f", 0.0589, 0.0205, 0.3702], ["Dy", "8f", 0.2194, 0.0174, 0.1304], ["B", "8f", 0.0936, 0.4761, 0.2135], ["B", "8f", 0.0962, 0.4562, 0.5229], ["O", "4e", 0, 0.3412, 0.25], ["O", "8f", 0.0797, 0.164, 0.5336], ["O", "8f", 0.0873, 0.3633, 0.1044], ["O", "8f", 0.0978, 0.217, 0.7233], ["O", "8f", 0.1157, 0.4377, 0.9316], ["O", "8f", 0.1766, 0.3154, 0.2565], ["F", "8f", 0.2306, 0.0275, 0.4218]], "relaxed_in": "r²SCAN", "starting_structure": "a calculated one from the Materials Project"}, "values": {"gap_slope_with_pressure_meV_per_GPa": 15.6, "gap_slope_with_log_volume_eV": -2.5, "least_direct_gap_slope_with_log_volume_eV": -2.4, "hydrostatic_bulk_modulus_GPa": 160}, "ground_state": {"method": "r²SCAN", "program": "our DFT code", "energy_above_hull_meV_per_atom": 34, "band_gap_eV": 6.16, "magnetic_order_without_4f_moments": "none"}, "notes_on_the_results": {"notes": ["With 2% less and more volume (steps of 0.02 in ln V), and the shape and atoms relaxed, the pressure changes by +3.39 and −3.03 GPa, which is a bulk modulus of 160 GPa. Each 1% of volume changes a by 0.33%, b by 0.31% and c by 0.35%, and the angles too.", "The r²SCAN gap changes by +46 meV when squeezed and by −54 meV when stretched, so dE/d ln V is −2.50 eV and dE/dP is 15.6 meV per GPa.", "The least direct gap changes by +45 meV when squeezed and by −51 meV when stretched, so its dE/d ln V is −2.40 eV and its dE/dP is 15.0 meV per GPa."]}, "run_times": {"this_property": ["Our DFT code, r²SCAN relaxation in a fixed cell, 7 runs (42 atoms, 96 k-points): from 27 s (4 steps) to 69 s (6 steps) on 16 vCPUs, summing to 5.2 min.", "Our DFT code, r²SCAN single point with band energies, 3 runs (42 atoms, 24 k-points, bands at 45 k-points): 10 to 27 s each on 16 vCPUs, summing to 49 s.", "Together these used 97 vCPU-minutes."]}}